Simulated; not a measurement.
{"formula": "Ti3Te2", "space_group": "I4/mmm", "property": "orbital make-up of the electronic states", "method": {"name": "r²SCAN+rVV10, with Löwdin's projections of the states", "program": "our DFT code", "known_error": "In our tests on 61 crystals, our DFT code and VASP agreed within 0.05 eV on a centre and 1 point on a share nine times in ten, but another choice of orbitals often changes a share by 10 to 60% of itself, and typically moves a centre by 0.1 eV, or by 0.3 for an early metal's d and 0.7 for a metal's p."}, "notes": ["Our DFT code projects the states on free atoms' orbitals, made orthogonal by Löwdin's method, and our own script averages over energy, so counts and shares are approximate.", "A shell's centre is the mean energy of the middle 80% of its filled states, over all its element's atoms, and its marks are the means around their 10% and 90% points. Its count includes its share of the bonds, so a formally empty shell has one too.", "Energies are from the Fermi level, and states are counted down to −17 eV. A shell may have gaps between its marks, so its centre is a mean and needn't be a level. Weight in a distant band can pull a mark far out, and the centre too.", "Densities of states are of both spins, and are converged to about 5%, except beside narrow peaks and in dips. Those at the Fermi level are averaged over about 0.1 eV, so beside a steep edge they take in its tail.", "The rest of the states lies in shells that aren't named, such as most elements' outer s, or in no orbital, as between the atoms. Most metals' empty p shells aren't projected on, so their neighbours' counts and shares take in part of that weight.", "These states are calculated without spin–orbit coupling, which would split Te 5p."], "caution": "The crystal's structure or ground state is in some doubt; see the notes after the results.", "structure": {"cell": {"a": 3.524, "c": 17.754}, "sites": [["Ti", "2a", 0, 0, 0], ["Ti", "4e", 0, 0, 0.4141], ["Te", "4e", 0, 0, 0.1597]], "relaxed_in": "r²SCAN+rVV10", "starting_structure": "a calculated one from the Alexandria database"}, "values": {"filled_shells": {"Ti 3d": {"electrons_per_atom": 2.9, "centre_eV": -1.53, "lower_mark_eV": -4.2, "upper_mark_eV": -0.4}, "Te 5s": {"electrons_per_atom": 1.8, "centre_eV": -12.07, "lower_mark_eV": -13.0, "upper_mark_eV": -7.9}, "Te 5p": {"electrons_per_atom": 4.4, "centre_eV": -3.73, "lower_mark_eV": -5.7, "upper_mark_eV": -1.6}}, "states_at_the_fermi_level_per_eV_per_atom": 0.68, "mean_states_per_eV_per_atom_in_ranges_from_the_fermi_level": {"−1.5 to 0 eV": 0.84, "−0.3 to 0 eV": 0.61, "0 to 0.3 eV": 0.67, "0 to 1.5 eV": 0.97}, "shares_at_the_fermi_level_percent": {"Ti 3d": 90, "Te 5p": 5, "Te 5s": 1, "the rest": 4}, "states_at_the_fermi_level_per_eV_per_atom_of_its_element": {"Ti 3d": 1.02, "Te 5s": 0.013, "Te 5p": 0.092}}, "ground_state": {"method": "r²SCAN+rVV10", "program": "our DFT code", "energy_above_hull_meV_per_atom": 75, "magnetic_order": "antiferromagnetic"}, "notes_on_the_results": {"notes": ["Within 1.5 eV of the Fermi level the density of states, per eV and atom and averaged over about 0.1 eV, is highest (1.57) at −0.85 eV. It stays above half of that from −1.38 to −0.63 eV. Within 1.5 eV of the Fermi level it is lowest (0.24) at −0.35 eV.", "The remaining notes are on the crystal's structure and ground state.", "Only some starts reach its moments, and DFT often gives such a metal moments that the real one lacks, so this one's may not be real."]}, "run_times": {"this_property": ["Our DFT code, r²SCAN+rVV10 single point with density of states (10 atoms, 448 k-points, 2,548-point k-mesh for the density of states, spin-polarised): 2.5 min on 16 vCPUs (AMD EPYC)."]}}